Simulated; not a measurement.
{"formula": "Mg2SiO4", "space_group": "Pnma", "property": "point defect", "of": {"defect": "Al on Mg's site", "site": ["Mg", "4c", 0.2232, 0.25, 0.4913]}, "method": {"name": "r²SCAN supercell at one k-point, searched from several starting structures in PBEsol, corrected for its size, and set against HSE06's band edges", "program": "VASP 6.6.1, with our DFT code for the band edges and the permittivity, and pydefect 0.10.1 for the correction", "known_error": "Twenty donors' levels were 0.15 eV from measured ones on average, but the seven deeper than 0.1 eV were 0.4 off and the worst 1.4; formation energies were 0.5 eV off for Schottky and Frenkel pairs, nearly all in halides, and a like calculation of neutral oxygen vacancies was 0.8 eV off."}, "notes": ["The remaining notes are on the crystal's structure and ground state.", "The gap in r²SCAN is typically 20 to 30% too narrow, by our tests."], "caution": "Some of these results are doubtful; see the notes after them.", "values": {"host_band_gap_eV": 6.7, "stable_charges": [1, 0], "transition_levels": [{"charges": "+1/0", "above_valence_band_eV": 6.58, "below_conduction_band_eV": 0.12, "kind": "shallow donor"}], "formation_energy_with_fermi_level_at_valence_band_top_eV": {"+1": -3.6, "0": 2.97, "-1": 9.81}, "formation_energy_with_fermi_level_in_mid_gap_eV": -0.26, "growth_for_these_energies": {"favours_the_defect": "most", "chemical_potentials_from_elements_at_0_K_eV": {"Al": -1.44, "Mg": -1.64}, "in_equilibrium_with": ["elemental Si", "solid MgSiO₃ from the Materials Project", "solid MgAl₂O₄ from the Materials Project"]}}, "structure": {"cell": {"a": 10.184, "b": 5.974, "c": 4.752}, "sites": [["Mg", "4a", 0, 0, 0], ["Mg", "4c", 0.2232, 0.25, 0.4913], ["Si", "4c", 0.4062, 0.25, 0.9259], ["O", "4c", 0.0535, 0.25, 0.7221], ["O", "4c", 0.4085, 0.25, 0.2659], ["O", "8d", 0.163, 0.5326, 0.2764]], "relaxed_in": "r²SCAN", "starting_structure": "a measured one from the Crystallography Open Database"}, "ground_state": {"method": "r²SCAN", "program": "our DFT code", "energy_above_hull_meV_per_atom": 0, "magnetic_order": "none"}, "notes_on_the_results": {"notes": ["Charges from +1 to −1 were calculated, in a supercell of 112 atoms whose images lie 11.2 Å apart. There, at one mean-value k-point, away from Γ, VASP relaxed ten defect structures with PBEsol, and then, with r²SCAN, the best at each charge that the defect held. A relaxation stops, often at its first step in the second functional, once it is predicted to gain under 4 meV more in the first or 8 meV in the second, and that gain is counted. One that runs out of steps may have up to 50 meV left. The size correction (after Kumagai and Oba) uses a static permittivity of 6.7 to 7.2 by axis. Of two sites it is on the one that is lowest at a charge of +1, by 0.01 eV in PBEsol. Its other charges were started only there, and on another site its levels may differ.", "Aligned by the mean electrostatic potential, HSE06's valence-band top lies 0.86 eV below r²SCAN's, and its conduction-band bottom 0.19 eV above r²SCAN's, whose gap is 5.65 eV with the supercell's settings. Unless it is said below, a deep level stays put while those edges move, so its depth changes by that edge's shift.", "The level (+1/0) is shallow: no deeper state of its electron was found by a search that began in PBEsol, and a hydrogen-like model with a calculated band mass of 0.43 free-electron masses binds it by roughly 0.12 eV. No negative state was found to be stable in the gap (though the crossing (+1/−1) lies only 0.01 eV inside the conduction band).", "At a charge of +1, it has 6 O at 1.92 to 2.05 Å, where Mg had 6 O at 2.05 to 2.21 Å.", "At a charge of −1 it or the atoms near it can rearrange, but the best such structure that was found misses being stable by 0.14 eV where it comes nearest: it has 5 O at 1.91 to 2.36 Å, where Mg had 6 O at 2.05 to 2.21 Å (of which 1 O is now 2.98 Å away), and lies 0.3 Å off the site, and one O atom has moved 1.0 Å away from the defect's site.", "At a charge of −1 the extra electrons spread widely from each of the search's usual starting structures that settled in PBEsol, whose conduction band lies too low. So four distorted starting structures were relaxed again at a k-point where that band lies 0.96 eV higher. The lowest structure that kept those electrons localised was relaxed in r²SCAN at the usual k-point, and kept them there too.", "O₂ is taken as no richer than at 1000 K and 1 bar, and all else is at 0 K. With the Fermi level less than 3.60 eV above the valence-band top its energy is below zero, so it would form until it had pushed the Fermi level back.", "Only the nearest neighbours are listed, so longer bonds may be left out. HSE06 often makes so wide a gap too narrow, by a few tenths of an eV or, in the widest, by over 2 eV, so levels may lie further from one edge or both than is given, and one just inside the true gap may be missed. The edges' error also passes into the formation energies of charged states, and of those with a shallow or localised carrier.", "The remaining notes are on the crystal's structure and ground state.", "Only estimates put some other structures of this formula higher, so one may still be lower. They rest partly on a stored DFT result in ABINIT's r²SCAN, shifted by a fit to the scale of our DFT code's r²SCAN, and partly on structures that a learned potential relaxed, and DFT didn't."]}, "run_times": {"this_property": ["Our DFT code, r²SCAN single point (28 atoms, 36 k-points): 11 s on 4 vCPUs (AMD EPYC).", "Our DFT code, HSE06 single point (28 atoms, 16 k-points): 35 s on 16 vCPUs (AMD EPYC).", "Our DFT code, r²SCAN single point with band energies (28 atoms, 90 k-points, bands at 4 k-points): 19 s on 4 vCPUs (AMD EPYC).", "Our DFT code, r²SCAN DFPT Γ-point phonons, permittivity and Born charges with their ground state (28 atoms, 36 k-points, further k-points of its own for the field's response): 73 s on 16 vCPUs (Intel Xeon).", "pydefect, finite-size charge corrections, 11 runs: 2 to 3 s each on 4 vCPUs (AMD EPYC), summing to 30 s.", "Its runs, timed or not, include those on the perfect crystal, and any on an element, but not those behind its hull of competing phases."]}}